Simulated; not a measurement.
{"property": "capture of carriers at a defect's level", "host": "4H-SiC", "formula": "SiC", "space_group": "P6_3mc", "defect": "an interstitial Au", "symbol": "Au_i", "level": "(+1/0)", "method": "Every value is calculated by DFT, and not measured, in our plane-wave PAW DFT code. Each is under its method's name: the screened hybrid HSE06; DD-r²SCAN, which is r²SCAN with a share of 1/ε∞ = 0.151 of unscreened exact exchange; the middle-range hybrid HISS; or plain r²SCAN, whose gap is too narrow. The cell has 160 sites, on r²SCAN's lattice, with a shifted 2×2×2 k-mesh and smooth cutoffs centred on 390 eV (HSE06 and HISS) and 420 eV (DD-r²SCAN and r²SCAN). Each charge's start came from a search of many sites, shapes and spins in r²SCAN and HSE06. HSE06 relaxed those starts. To find two states that a downhill path joins, one charge's structure is then given the other charge and relaxed. Each method relaxed both states at those spins, and followed each along the line through the minima, with closed shells kept unpolarised. Lower electronic states were searched for at both minima's structures, and not at the other points. The points take a looser SCF tolerance than the default, which moved a test's energy by under 0.2 meV. Where the carrier leaves its orbital on the defect, the difference of the two curves is extended as a straight line. Levels have Kumagai and Oba's correction (Phys. Rev. B 89, 195205), and count from that method's own band edges. The ions beyond the cell are added, as a second vibration that a point charge displaces, to the relaxation energies, Huang–Rhys factors, light, barriers and cross-sections. Cross-sections follow Alkauskas, Yan and Van de Walle (Phys. Rev. B 90, 075202), on each method's anharmonic curves. All take HSE06's electron–phonon coupling with the bands within 26 meV of the edge, uncorrected for the cell's charge, and a point charge's Sommerfeld factor at HSE06's harmonic mean mass. That analysis is by our own code. There is no spin–orbit coupling, dispersion term, vibrational entropy or narrowing of the gap by vibrations.", "lab_check": {"result": "This kind missed most of the marks that were set before it was compared with measurements. Only its levels passed. The figures are HSE06's, mostly for Si, Ge and GaN, and no gate oxide or silicon nitride was checked.", "levels": "Passed in HSE06 and DD-r²SCAN, and missed in the other two. 55 of 57 were found, and missed by 0.13 eV on average (10% of the gap), and by up to 0.67. DD-r²SCAN's missed by 0.13, HISS's by 0.18 and r²SCAN's by 0.28. Differences within a host missed by 0.14 eV, which is 90% of their mean size, though those over 0.2 eV had the right sign in 93% of pairs. The only three in oxides (Ga₂O₃ and ZnO) were all about 0.4 eV too shallow (34 to 71% of their depth). HSE06's gaps of GaN and AlN are 8% too narrow, and the other hybrids' 5 to 16% too wide. Oxides' gaps may be further off.", "relaxation_energies": "Missed. 20 were too large by 0.17 eV on average (53% of the measured mean), as an offset and not a factor, and the other hybrids' were larger still. In GaN about 0.07 eV of that comes from how the measured ones are defined. Changes within a host were good to 28%, and those over 0.1 eV had the right sign in 96% of pairs. Ten phonon energies were 37% too low, largely as they leave out the ions beyond the cell.", "light": "Missed. All 16 energies were too low, by 0.45 eV on average (17%; DD-r²SCAN's missed by 12% and HISS's by 11%) and by up to 1.3 in ZnO, though changes over 0.2 eV within a host all had the right sign. Ten widths in GaN were within 11% on average, but their order was unreliable.", "cross_sections": "Missed badly. 30 of 44 got a value. The 16 that release under three times their relaxation energy were off by a median factor of 10, and by up to 10⁵. The other 14 were off by a median factor of about 6,000, and by up to 10¹⁰ or more, nearly all too low, as were all 7 at attractive centres.", "barriers": "Missed. The cross-sections' own had a value for only 11, which missed by 0.02 eV on average, or as much as their size. Of the 16 classical barriers on the curves, 8 were under 0.1 eV, and the rest were 0.12 to 2.3 eV. So a high barrier or a small cross-section here doesn't show that the real capture is slow."}, "known_error": "A random sample, of 69 levels of 25 defects, was repeated in HSE06 in a cell about twice as large, at one k-point. In gaps over 2 eV the levels moved by 0.3% of the gap on average, the relaxation energies by 1.5% of their mean and the barriers by 5% of theirs. In narrower gaps those were 1.3%, 7% and 27%, the last mostly in a few cases. Cross-sections typically moved under twofold, but at worst by over 10⁵ (in Ge). By the later, fuller set of those repeats, about one in nine distances between the minima, and one in seven Huang–Rhys factors, moved by 10% or more. Searching 26 crossings in all coordinates changed their barriers by about 20% of their mean, and lowered 5 by over 0.1 eV. In a small cell, VASP's HSE06 repeated 172 sums of the two relaxation energies to 0.3% of their mean in the wider gaps, and to 0.5% in the narrower. In one more it ended in another electronic state, and was 55% higher. A barrier that rests on an extended curve is rough. Searching 47 defects again, with three times the random moves, found a state that was over 0.1 eV lower at 5 of their 154 stable charges (3%), all in oxides.", "definitions": "Q is the mass-weighted distance along the straight line from the higher charge's minimum (x = 0) to the lower's (x = 1). A charge's relaxation energy is its energy at the other's structure above its own minimum. Its phonon energy is from the cell's curvature along Q about that minimum, and its Huang–Rhys factor counts the phonons in its relaxation. A barrier on the curves is the least classical energy at which the two states meet, with the carrier at its band's edge. Tunnelling or a crossing off the line can make a real activation energy far lower, and a repulsive centre's field adds to it. Marcus's is (released − λ)²/4λ, for the mean relaxation energy λ, where the two are within twofold. A capture is inverted if it releases more than the final charge's relaxation energy. Light's energies are vertical ones, between the level and that band's edge. They're given where they lie in the gap and both charges keep the carrier on the defect, and don't show that it glows. A width is at half height, for a Gaussian. It takes one vibration along the line for all those in the cell, and so is narrower than they would give wherever soft and stiff ones both take part. A cross-section is for direct capture by many phonons alone, into one final structure, and is the coefficient over √(3kT/m), with the density-of-states mass. It leaves out capture through excited or hydrogen-like states, other vibrations, Auger capture and light, so a real one can be far larger. The carrier is taken to be in its band, though many oxides trap holes by themselves. A host's atom between the sites, with an empty site beside it, has sometimes just swung aside by about 1 Å, with its bonds whole. A small v is a vacancy.", "notes_with_values_in_HSE06_unless_they_name_another_method": ["Some of these results are doubtful; see the notes after them."], "band_gap_eV": {"HSE06": 3.14, "DD-r²SCAN": 3.5, "HISS": 3.68, "r²SCAN": 2.61}, "level_above_valence_band_eV": {"HSE06": 2.0, "DD-r²SCAN": 2.05, "HISS": 2.32, "r²SCAN": 1.51}, "distance_between_the_minima_u½Å": {"HSE06": 3.48, "DD-r²SCAN": 3.57, "HISS": 3.61, "r²SCAN": 3.48}, "longest_move_of_an_atom_Å": {"HSE06": 0.26, "DD-r²SCAN": 0.27, "HISS": 0.28, "r²SCAN": 0.27}, "part_of_each_relaxation_energy_from_ions_beyond_the_cell_eV": 0.09, "states": [{"charge": 1, "net_spin_μB": 0, "structure_in_HSE06": "One Au lies between the sites, with 3 C at 1.97 to 2.24 Å and 4 Si at 2.15 to 2.55 Å. Of the host's other atoms, these have drawn apart: C–Si from 1.88 to 3.17 Å.", "relaxation_energy_eV": {"HSE06": 0.68, "DD-r²SCAN": 0.69, "HISS": 0.78, "r²SCAN": 0.61}, "phonon_energy_meV": {"HSE06": 22, "DD-r²SCAN": 22, "HISS": 23, "r²SCAN": 21}, "Huang_Rhys_factor": {"HSE06": 28.0, "DD-r²SCAN": 28.0, "HISS": 30.0, "r²SCAN": 26.0}}, {"charge": 0, "net_spin_μB": 1, "structure_in_HSE06": "One Au lies between the sites, with 3 C at 1.98 to 2.40 Å and 4 Si at 2.15 to 2.58 Å. Of the host's other atoms, these have drawn together: Si–Si from 3.08 to 2.46 Å and Si–Si from 3.08 to 2.50 Å. Of the host's other atoms, these have drawn apart: C–Si from 1.88 to 3.35 Å.", "relaxation_energy_eV": {"HSE06": 0.71, "DD-r²SCAN": 0.79, "HISS": 0.82, "r²SCAN": 0.7}, "phonon_energy_meV": {"HSE06": 23, "DD-r²SCAN": 24, "HISS": 24, "r²SCAN": 23}, "Huang_Rhys_factor": {"HSE06": 27.0, "DD-r²SCAN": 30.0, "HISS": 31.0, "r²SCAN": 27.0}}], "electron_capture": {"reaction": "Au_i(+1) + e⁻ → Au_i(0)", "centre": "attractive", "energy_released_eV": {"HSE06": 1.14, "DD-r²SCAN": 1.45, "HISS": 1.36, "r²SCAN": 1.1}, "barrier_rests_on_an_extended_curve_in": "HSE06, DD-r²SCAN, HISS and r²SCAN", "barrier_on_the_curves_eV": {"DD-r²SCAN": "0.2 to 0.3, by where the extension begins", "r²SCAN": 0.08}, "Marcus's_barrier_eV": {"HSE06": 0.07, "DD-r²SCAN": 0.17, "HISS": 0.1, "r²SCAN": 0.07}, "emitted_light_eV": {"HSE06": 0.43, "DD-r²SCAN": 0.66, "HISS": 0.53, "r²SCAN": 0.4}, "its_width_at_0_K_eV": {"HSE06": 0.33, "DD-r²SCAN": 0.35, "HISS": 0.35}, "absorbed_light_that_frees_the_carrier_eV": {"HSE06": 1.82, "DD-r²SCAN": 2.15, "HISS": 2.14, "r²SCAN": 1.71}, "direct_multiphonon_cross_section_at_300_K_cm²": {"HSE06": 3.1e-14, "HISS": 1.3e-14, "r²SCAN": 4.6e-14}, "its_range_among_the_hybrids_in_decades": 0.4, "in_HSE06": {"coupling_eV_per_u½Å": 0.039, "coupling_taken_at": "Au_i(0)", "Sommerfeld_factor_at_300_K": 9.5, "coefficient_at_300_K_cm³_per_s": 6.1e-07, "cross_section_cm²": {"150 K": 3.4e-14, "450 K": 3.2e-14}, "its_activation_energy_near_300_K_eV": 0.0}}, "hole_capture": {"reaction": "Au_i(0) + h⁺ → Au_i(+1)", "centre": "neutral", "energy_released_eV": {"HSE06": 2.0, "DD-r²SCAN": 2.05, "HISS": 2.32, "r²SCAN": 1.51}, "Marcus's_barrier_eV": {"HSE06": 0.62, "DD-r²SCAN": 0.58, "HISS": 0.72, "r²SCAN": 0.28}, "emitted_light_eV": {"HSE06": 1.32, "DD-r²SCAN": 1.36, "HISS": 1.54, "r²SCAN": 0.9}, "its_width_at_0_K_eV": {"HSE06": 0.33, "DD-r²SCAN": 0.33, "HISS": 0.35, "r²SCAN": 0.32}, "absorbed_light_that_frees_the_carrier_eV": {"HSE06": 2.71, "DD-r²SCAN": 2.84, "HISS": 3.15, "r²SCAN": 2.21}, "doubts_on_the_cross_section": "With the coupling at Au_i(0) instead, HSE06 gives 5.2e-23 cm².", "direct_multiphonon_cross_section_at_300_K_cm²": {"HSE06": 5.4e-22, "DD-r²SCAN": 2.2e-22, "HISS": 8.4e-24, "r²SCAN": 9.1e-19}, "its_range_among_the_hybrids_in_decades": 1.8, "in_HSE06": {"coupling_eV_per_u½Å": 0.017, "coupling_taken_at": "Au_i(+1)", "Sommerfeld_factor_at_300_K": 1.0, "coefficient_at_300_K_cm³_per_s": 4.9e-15, "cross_section_cm²": {"150 K": 1.6e-22, "450 K": 1.9e-21}, "its_activation_energy_near_300_K_eV": 0.07}}, "agreement_between_methods": {"the_level_lies": {"in the gap's upper half": "HSE06, DD-r²SCAN, HISS and r²SCAN"}, "the_lower_barrier_on_the_curves_is": {"the electron's": "HSE06, HISS and r²SCAN"}, "the_electron's_capture_is": {"inverted": "HSE06, DD-r²SCAN, HISS and r²SCAN"}, "the_hole's_capture_is": {"inverted": "HSE06, DD-r²SCAN, HISS and r²SCAN"}, "range_of_λ_among_the_hybrids_as_percent_of_its_mean": 14}, "atoms_in_HSE06": {"orbital_that_takes_the_carrier": "By Löwdin's projections at x = 0.5 and one k-point, which can make like atoms differ, it has 34% on Si1 (mostly p), 8% on C2 (mostly p) and 5% on C1 (mostly p), and 13% on the half of the atoms that is furthest from the defect.", "bonds_and_near_distances_that_change_most_Å_from_+1_to_0": ["C2–Si1 2.084 → 2.430", "Si4–Si1 2.694 → 2.497", "Si5–Si1 2.629 → 2.458", "Si3–C2 2.067 → 1.902", "C3–Au1 2.238 → 2.397", "Si2–Au1 2.305 → 2.374"], "columns": "atom | place at x = 0, in Å from the defect's middle | move to x = 1, in Å | moments at x = 0 and 1, in μB | Bader charges likewise", "nearest_atoms": ["Au1 | 0.00 0.00 0.00 | 0.18 0.06 0.07 | 0.00 0.01 | -0.53 -0.50", "C1 | -0.76 1.81 -0.15 | 0.01 -0.02 0.00 | 0.00 0.02 | -2.29 -2.40", "C2 | 1.47 -1.39 0.01 | -0.13 -0.20 -0.10 | 0.00 0.06 | -2.42 -2.34", "Si1 | 1.90 0.45 0.90 | 0.18 -0.01 0.14 | 0.00 0.28 | 2.69 2.17", "C3 | -1.88 -1.22 0.00 | 0.02 0.02 0.00 | 0.00 0.00 | -2.60 -2.69", "Si2 | -2.08 0.73 0.69 | 0.05 -0.04 -0.03 | 0.00 0.00 | 2.84 2.86", "Si3 | -0.28 -2.24 0.70 | -0.01 -0.01 -0.05 | 0.00 0.01 | 2.79 2.85", "C4 | 3.01 1.51 0.02 | 0.01 0.04 -0.01 | 0.00 0.05 | -2.89 -2.91", "Si4 | 2.91 -0.35 3.27 | -0.02 0.00 -0.01 | 0.00 0.05 | 2.86 2.85", "Si5 | 4.51 0.57 0.65 | -0.02 0.00 -0.01 | 0.00 0.05 | 2.87 2.85"]}, "curves_in_HSE06": {"columns": "x | Q in u½Å | the cell's energy in eV above its own minimum, of Au_i(+1) | of Au_i(0). Brackets mark a point that the curve leaves out, as one charge's electrons are changing their state there or before it, and a dash one that wasn't obtained.", "points": ["-1.54 | -5.36 | 2.635 | –", "-1.20 | -4.18 | 1.441 | –", "-0.85 | -2.96 | 0.644 | (1.723)", "-0.47 | -1.62 | 0.173 | (1.164)", "0.00 | 0.00 | 0.000 | 0.620", "0.25 | 0.87 | 0.041 | 0.373", "0.50 | 1.74 | 0.157 | 0.176", "0.75 | 2.61 | 0.341 | 0.047", "1.00 | 3.48 | 0.591 | 0.000", "1.44 | 5.00 | 1.194 | 0.163", "1.84 | 6.38 | 1.930 | 0.618", "2.24 | 7.77 | 2.887 | 1.411", "2.65 | 9.21 | 4.145 | 2.603"]}, "host_crystal": {"primitive_cell_Å": ["3.0779 0.0000 0.0000", "-1.5390 2.6655 0.0000", "0.0000 0.0000 10.0772"], "supercell_matrix": [[0, 4, 0], [2, -1, -1], [-5, -2, 0]], "nearest_image_Å": 12.3, "means_over_directions_in_r²SCAN": {"optical_permittivity": 6.64, "static_permittivity": 10.0, "mean_longitudinal_optical_phonon_meV": 121}, "masses_of_one_band_and_valley_in_HSE06": {"electron": {"density_of_states": 0.35, "harmonic_mean": 0.34}, "hole": {"density_of_states": 1.6, "harmonic_mean": 0.68}}}, "notes_on_the_results": {"notes_with_values_in_HSE06_unless_they_name_another_method": ["This Au_i(+1) lies 0.41 eV above the lowest that was found at that charge, and so is metastable. The level between the two charges' lowest states is at 2.41 eV from the valence band's edge.", "Au_i(0) is never the lowest charge (a negative U), by at least 0.11 eV: +1 and -1 are equal at 2.30 eV from the valence band's edge.", "In DD-r²SCAN the range of the electron's barrier includes an extension from a point at which two orbitals seem to mix, which tends to be too high."]}, "run_times": ["HSE06 relaxation and search for lower electronic states in our DFT code, 4 runs (161 atoms): 21 to 38 s each on one H100.", "HSE06 in our DFT code: both charges' relaxations, the points of both curves, and the searches for lower electronic states (161 atoms): 152 s on one H100.", "HSE06 relaxation of the perfect supercell, and band edges in the primitive cell, in our DFT code (160 atoms): 12 s on one H200.", "HSE06 electron–phonon couplings with the band edges in our DFT code (161 atoms): 108 s on one H100.", "DD-r²SCAN in our DFT code: both charges' relaxations, the points of both curves, and the searches for lower electronic states (161 atoms): 204 s on one H100.", "DD-r²SCAN relaxation of the perfect supercell, and band edges in the primitive cell, in our DFT code (160 atoms): 17 s on one H200.", "HISS in our DFT code: both charges' relaxations, the points of both curves, and the searches for lower electronic states (161 atoms): 199 s on one H100.", "HISS relaxation of the perfect supercell, and band edges in the primitive cell, in our DFT code (160 atoms): 33 s on one H200.", "r²SCAN in our DFT code: both charges' relaxations, the points of both curves, and the searches for lower electronic states (161 atoms): 1,528 s on 32 vCPUs (AMD EPYC 9755).", "r²SCAN relaxation of the perfect supercell, and band edges in the primitive cell, in our DFT code (160 atoms): 19 s on 32 vCPUs (AMD EPYC)."]}